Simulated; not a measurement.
{"formula": "Rb5Au2I", "space_group": "I4/mcm", "property": "Bader charges", "method": {"name": "r²SCAN, with Bader's analysis of the density", "program": "our DFT code", "known_error": "In our tests on over 100 crystals, our DFT code's and VASP's mean charges of an element differed by 0.01 e in the median, and by about 0.3 e at most, in perchlorates, where our DFT code's match a calculation with all the electrons."}, "notes": ["Sites are numbered by element in the order of the structure's list, and are given only where an element's atoms differ by 0.05 e or more.", "A Bader charge is not an oxidation state: in a salt it's usually smaller, and in an alloy it also counts how the atoms share the space.", "Our own script averages the atoms' charges, and gives any maximum of the density on a bond between two like atoms of a non-metal or metalloid to those atoms.", "Electrons between the atoms, as in an electride, count as an atom's unless the density has a maximum there.", "The values leave out spin–orbit coupling."], "caution": "The crystal's structure or ground state is in some doubt; see the notes after the results.", "structure": {"cell": {"a": 9.228, "c": 17.112}, "sites": [["Rb", "4c", 0, 0, 0], ["Rb", "16l", 0.1728, 0.6728, 0.1354], ["Au", "8h", 0.3896, 0.8896, 0], ["I", "4a", 0, 0, 0.25]], "relaxed_in": "r²SCAN", "starting_structure": "a calculated one from the Alexandria database"}, "values": {"mean_charges_e": {"Rb": 0.67, "Au": -1.11, "I": -0.97}, "charges_of_unlike_sites_e": {"Rb1": 0.71, "Rb2": 0.66}, "mean_basin_volumes_Å3": {"Rb": 36.7, "Au": 51.0, "I": 69.3}, "electrons_outside_the_atoms_per_formula_unit": 0.16}, "ground_state": {"method": "r²SCAN", "program": "our DFT code", "energy_above_hull_meV_per_atom": 50, "magnetic_order": "ferromagnetic"}, "notes_on_the_results": {"notes": ["The density has maxima away from the nuclei, whose 0.16 electrons per formula unit belong to no atom.", "The basins leave out 3% of the cell, where the density is under 0.001 electrons per bohr³ or belongs to no atom.", "The remaining notes are on the crystal's structure and ground state.", "DFT often gives a metal weak moments that the real one lacks, so this one's may not be real."]}, "run_times": {"this_property": ["Our DFT code, r²SCAN single point with Bader charges (16 atoms, 147 k-points, spin-polarised): 63 s on 16 vCPUs (Intel Xeon)."]}}